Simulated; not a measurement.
{"formula": "SrAgGa", "space_group": "C2/m", "property": "optical response and colour of a metal", "method": {"name": "r²SCAN", "program": "dft", "known_error": "In our tests on 21 metals, its reflectance near 633 nm missed the measured one by 4 percentage points in the median, but by 19 to 28 in copper, TiN and AuAl₂, and in an earlier test by 38 in VN."}, "notes": ["The spectrum is that of independent particles, without local fields or spin–orbit coupling. The free electrons' damping isn't calculated, but taken as 0.1 eV. The transitions between bands are smeared by 0.1 eV, and their lifetimes, which would smooth peaks and dips, are left out.", "A reflectance is a flat surface's at normal incidence, and the colour is that of its mirror reflection in daylight. They and ε are means over polarisations. The film is free-standing and has that mean ε, and the sunlight is AM1.5G. The sphere is far smaller than the wavelength, and a value for a range is a mean over photon energy.", "r²SCAN puts the filled d bands of Ag too high, so any transitions from them begin too low, in a true metal by some tenths of an eV.", "The lowest plasmon is taken as the first energy at which ε₁ rises through zero with an ε₂ under 2, or under 5 if that zero is sharp. The strongest peak of energy loss can lie far higher. Over 8 eV ε₁ often grazes zero, so the plasmon can be many eV wide, and another zero could have counted. Its energy hasn't been tested against measurement."], "structure": {"cell": {"a": 10.885, "b": 4.817, "c": 7.773, "beta": 133.24}, "sites": [["Sr", "4i", 0.2421, 0, 0.195], ["Ag", "4i", 0.4326, 0, 0.7536], ["Ga", "4i", 0.0501, 0, 0.3934]], "relaxed_in": "r²SCAN", "starting_structure": "a calculated one from the Alexandria database"}, "values": {"unscreened_plasma_energy_of_free_electrons_eV": 3.54, "least_unscreened_plasma_energy_over_polarisations_eV": 2.49, "polarisation_of_plasmon_and_onset": "in the direction in which the crystal conducts best", "lowest_plasmon_eV": 10.24, "interband_onset_eV": null, "reflectance_percent": {"450 nm": 54, "550 nm": 61, "633 nm": 61, "650 nm": 62}, "permittivity_at_633_nm": {"ε1": -3.1, "ε2": 16}, "interband_ε2": {"0.5 eV": 37, "0.75 eV": 32, "1 eV": 34, "1.25 eV": 26, "1.5 eV": 22, "2 eV": 16, "3 eV": 7.4, "5 eV": 4.5}, "plasmonic_quality_−ε1/ε2_at_633_nm": 0.19, "colour_CIELAB": {"L*": 82, "a*": -1, "b*": 6, "C*": 6}, "sunlight_absorbed_by_an_opaque_piece_percent": 40, "daylight_through_a_10_nm_film_percent": 29, "width_of_hyperbolic_range_eV": 0.0, "absorption_of_a_small_sphere_in_water_um2_per_um3": {"400 to 700 nm": 25, "700 to 1350 nm": 4.8}, "mean_interband_ε2_from_800_to_2500_nm": 30}, "ground_state": {"method": "r²SCAN", "program": "dft", "energy_above_hull_meV_per_atom": 43, "magnetic_order": "none"}, "notes_on_the_results": {"notes": ["The free electrons' plasma energy is 3.54 eV (4.1 at 18° from c, 3.8 along b and 2.5 at 61° from a). The plasmon is given for light polarised in the direction in which the crystal conducts best. With the transitions between bands, the lowest plasmon lies at 10.24 eV, where that polarisation's ε₁ rises through zero and ε₂, with the free electrons' part, is 1.1.", "For light polarised in the direction in which the crystal conducts best, the ε₂ of the transitions between bands is already over 1 at 0.3 eV, the lowest energy that is looked at, so no onset is given. A clear window, in which it stays under 1 just above the plasmon, is looked for only where the plasmon lies under 5 eV.", "At 633 nm, by axis, ε is −11 + 11i at 20° from a, −9.1 + 15i along b and 11 + 23i at 63° from c. Depending on the polarisation, the reflectance runs from 52 to 69%, a contrast of 17 points.", "The absorption of a small sphere of it in water has no strong, clear peak between 0.5 and 5 eV, but rises to 92 μm² per μm³ by 5 eV. The sphere's plasmon needs ε₁ near −3.5 and a small ε₂.", "From 0.55 eV to 2.21 eV, ε₁ is negative for one polarisation and positive for another, and that is the widest of several such stretches. But to count as hyperbolic it has to be larger in size than ε₂ in both, and no such range is 0.05 eV wide. Within that stretch it comes nearest at 1.45 eV, where ε is −25 + 31i at 15° from c and 13 + 17i at 58° from a."]}, "run_times": {"this_property": ["r²SCAN single point with independent-particle optics (6 atoms, 384 k-points, 96-point k-mesh for the optics, 95 bands, k·p interpolation between the k-points): 63 s on 4 vCPUs (AMD EPYC)."]}}